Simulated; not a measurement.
{"material": "amorphous SiO₂/largely crystalline HfO₂ with an oxide layer of 75% Y and 25% P", "family": "dipole layers between amorphous silica and largely crystalline hafnia", "design": {"dopant": "P", "codopant": "Y", "share": 75}, "added_cations_1e14_per_cm2": {"P": 1.81, "Y": 5.44}, "method": "Learned potentials made this structure. NEP89 quenched the two films, and PET-MAD relaxed them, and then, with every mass set to 25 u, melted the middle of the stack at 5000 K, held it at 3200 K for 4.5 ps, cooled it to 1400 K in 9 ps and then to 100 K, and relaxed it. r²SCAN at 500 eV (PAW, Γ point, dipole correction) then relaxed it for up to 12 steps, towards 0.12 eV/Å. Atoms tagged 0 stayed where the potentials put them, and those tagged 2 moved as one body. The undoped stacks' and crystalline oxides' values were calculated beforehand in the DFT code, with the same PAW files. A threshold shift is the vacuum step of a blank, which is the same stack with a layer of HfO₂, less this stack's. In trials with P alone, no chain of bonds joined the silica to the hafnia in 3 of 16 cells. The shift of such a cell is that of two separate faces with the oxide between them, and not of a bonded gate stack.", "check_against_measurements": "This method missed its check: for six elements, differences between mean shifts were 0.32 V off, where 0.25 was allowed and predicting no change gives 0.44. That supports a large change's direction, and not its size. The other quantities are unchecked. No measured shift was compared for P. Measured with Y alone, in other stacks: −0.14 V for 0.1 nm of its oxide, and −0.22 V for 0.7 nm (Zheng et al., IEEE Transactions on Electron Devices, 2022).", "limits": "There is no silicon channel, gate metal or fixed charge, and the layer was put at the interface by hand. The potentials have no explicit long-range electrostatics. PET-MAD's energies favour large dipoles more than r²SCAN's do, so it probably exaggerates differences between layers. The slab's free faces can set its gap. The melt's height is fixed by an assumed volume for each oxide, which the added thickness mostly repeats.", "note": "This is one small glass. Its step scatters from glass to glass by 0.6 to 1.2 V, depending on the layer, so only the mean of many is a prediction. A state's shares are as the DFT code divides it among the atoms, and another division would give other shares.", "zero_of_the_shifts": "The blank only adds HfO₂ to HfO₂, which should shift nothing, yet its vacuum step lies 0.26 ± 0.05 V from that of the stack with no layer, for an unknown cause. So the zero of these shifts is unsure by about that much, and those from the blank were mostly more negative than the measured ones.", "threshold_shift_of_all_cells_V": {"mean": -0.339, "standard_error": 0.076, "cells": 128, "mean_from_the_stack_with_no_layer": -0.074}, "r2SCAN": {"vacuum_step_hafnia_less_silica_eV": -2.786, "slab_gap_eV": 3.027, "highest_filled_state_shares": {"O": 0.96, "Si": 0.04, "Hf": 0.0, "Y": 0.01, "P": 0.0}, "lowest_empty_state_shares": {"O": 0.4, "Si": 0.0, "Hf": 0.6, "Y": 0.0, "P": 0.0}, "threshold_shift_V": 1.266, "largest_force_left_eV_per_angstrom": 0.937, "dopants": {"P": {"effective_coordination_number": 3.96, "oxygen_bond_angstrom": 1.539, "share_of_its_oxygens_on_Si": 0.0, "share_of_its_oxygens_on_Hf": 0.38}, "Y": {"effective_coordination_number": 5.05, "oxygen_bond_angstrom": 2.268, "share_of_its_oxygens_on_Si": 0.5, "share_of_its_oxygens_on_Hf": 0.35}}, "Si_O_Si_bridges": 42, "oxygens_on_one_Si": 12, "O_O_bonds": 0}, "structure_from_the_learned_potentials": {"cell_angstrom": [10.5, 10.5, 29.0], "elements": "O Si O Si O O O Si O O Si Si O O Si Si O Si O Si O O O O O O Si O O Si Si O Si O O O O O O O O O Si O Si Si Si Si O O O O O O O O Si Si O O O O Si Si O O Si O O O O Si O O Hf O Hf O O O O O O O Hf Hf O Hf O O O O O O O O O O O Hf O Hf O O O Hf Hf O Hf O Hf O O O O Hf O O O O O Hf Hf Hf O Hf O Hf O O O O O Hf Hf O Hf Hf Hf O Hf O Hf O O O Y O Y P Y O O Y O O Y O O O O Y O P O O", "tags": "1001101011100111000101100011100111001000000110010111100010001011001111101211211111111112221221112222222121112221222121212221111122212112222111221111111111111111111111", "positions_angstrom": [[7.347, 10.132, 10.591], [8.084, 5.656, 6.487], [2.458, 1.23, 7.684], [0.154, 1.283, 11.962], [4.002, 5.81, 9.78], [4.621, 7.228, 5.392], [2.682, 3.22, 9.661], [8.967, 0.831, 7.072], [3.313, 9.704, 11.678], [5.446, 9.484, 13.044], [3.398, 4.396, 10.567], [7.81, 8.662, 6.689], [7.625, 8.585, 8.322], [7.948, 6.632, 10.484], [2.743, 8.143, 11.993], [6.577, 9.181, 9.449], [8.011, 5.58, 8.116], [2.859, 3.557, 5.654], [8.404, 7.239, 6.16], [9.584, 5.477, 14.055], [5.014, 1.647, 7.13], [8.547, 5.342, 15.323], [9.166, 4.423, 10.148], [6.356, 9.006, 6.057], [0.539, 3.223, 7.852], [4.599, 8.04, 7.856], [5.805, 2.57, 11.128], [8.704, 4.917, 12.751], [3.644, 0.265, 14.16], [5.016, 5.669, 5.806], [3.93, 6.607, 8.282], [5.674, 8.132, 10.219], [1.258, 7.404, 9.186], [2.471, 4.596, 11.819], [9.648, 1.973, 6.123], [4.716, 5.544, 7.384], [0.66, 0.732, 10.508], [10.43, 6.488, 8.84], [6.643, 5.344, 5.722], [5.637, 10.237, 8.645], [2.336, 6.854, 8.04], [2.965, 3.714, 7.266], [6.07, 1.26, 8.277], [7.284, 3.026, 11.629], [4.272, 0.101, 12.666], [10.417, 3.417, 6.333], [4.815, 8.59, 6.326], [8.564, 9.678, 11.574], [9.85, 0.458, 8.366], [9.633, 9.115, 10.511], [7.946, 8.742, 12.754], [1.35, 1.439, 12.974], [1.917, 7.483, 10.719], [3.967, 4.629, 5.059], [7.546, 1.38, 7.63], [0.984, 8.976, 8.931], [6.841, 9.225, 13.87], [3.644, 0.997, 6.541], [3.87, 9.921, 6.111], [9.304, 4.615, 6.102], [4.928, 3.972, 11.136], [1.226, 3.705, 5.351], [8.921, 5.891, 9.44], [8.76, 3.794, 11.584], [8.76, 9.914, 6.284], [3.258, 1.998, 5.295], [0.03, 10.092, 9.54], [4.981, 1.428, 11.985], [5.919, 2.184, 9.575], [6.413, 7.885, 14.697], [9.443, 0.251, 12.458], [2.073, 2.758, 8.218], [8.628, 8.146, 16.367], [3.31, 8.964, 22.119], [7.316, 6.564, 16.108], [8.414, 5.136, 20.216], [1.558, 7.85, 22.404], [1.572, 7.201, 20.149], [3.393, 7.498, 18.23], [5.693, 5.536, 15.05], [3.548, 1.917, 18.045], [8.427, 7.691, 20.116], [5.17, 10.374, 19.813], [1.154, 1.969, 15.792], [3.254, 0.94, 19.815], [3.464, 6.257, 19.842], [6.779, 2.556, 18.299], [10.309, 10.437, 23.507], [8.557, 4.035, 23.933], [5.056, 4.034, 23.941], [4.594, 9.337, 16.37], [8.56, 1.229, 23.882], [1.56, 9.289, 23.931], [5.263, 5.092, 19.848], [10.323, 4.892, 18.564], [2.907, 4.566, 19.114], [10.308, 8.965, 22.118], [8.557, 9.287, 23.933], [5.058, 6.477, 23.884], [3.31, 5.184, 23.509], [10.305, 1.187, 21.923], [3.31, 10.434, 23.51], [1.555, 6.479, 23.876], [8.71, 2.394, 20.142], [1.554, 1.23, 23.88], [10.468, 0.949, 19.905], [10.133, 6.387, 19.789], [9.324, 2.582, 16.961], [6.808, 10.435, 23.509], [3.311, 3.715, 22.118], [8.556, 2.599, 22.407], [5.11, 7.64, 20.228], [6.804, 3.716, 22.12], [3.31, 1.188, 21.927], [5.059, 9.286, 23.937], [4.545, 3.562, 18.661], [6.803, 6.438, 21.927], [1.376, 10.019, 19.973], [6.806, 8.966, 22.117], [1.587, 2.163, 20.301], [10.308, 6.437, 21.923], [8.557, 7.85, 22.407], [6.807, 5.184, 23.511], [1.683, 8.652, 18.403], [4.967, 2.313, 20.291], [8.374, 8.835, 18.259], [7.397, 5.352, 17.871], [5.003, 8.996, 18.306], [1.561, 4.037, 23.933], [3.309, 6.438, 21.926], [5.062, 1.228, 23.886], [10.267, 7.969, 18.431], [8.559, 6.476, 23.877], [8.614, 3.883, 18.616], [6.802, 6.325, 19.74], [10.309, 3.713, 22.118], [5.058, 7.848, 22.408], [1.56, 2.599, 22.406], [10.309, 5.185, 23.506], [6.636, 7.69, 18.077], [6.857, 1.074, 19.674], [0.466, 0.967, 17.916], [5.057, 2.598, 22.41], [6.807, 1.19, 21.926], [1.562, 9.142, 16.385], [3.174, 10.029, 18.34], [5.912, 6.435, 11.295], [4.669, 4.334, 16.866], [4.082, 8.213, 14.563], [10.429, 1.529, 16.573], [0.015, 8.828, 14.782], [9.927, 2.726, 11.865], [9.938, 7.04, 13.96], [2.977, 0.506, 16.277], [8.704, 10.4, 19.584], [0.356, 4.555, 14.283], [1.936, 3.444, 13.58], [3.891, 3.788, 14.569], [1.996, 8.333, 13.459], [6.158, 3.014, 15.351], [6.876, 10.332, 17.876], [7.362, 1.407, 16.218], [7.227, 0.018, 14.67], [5.112, 4.137, 15.402], [9.61, 0.427, 15.874], [4.056, 7.235, 12.437]]}, "structure_after_r2SCAN": {"cell_angstrom": [10.5, 10.5, 29.0], "elements": "O Si O Si O O O Si O O Si Si O O Si Si O Si O Si O O O O O O Si O O Si Si O Si O O O O O O O O O Si O Si Si Si Si O O O O O O O O Si Si O O O O Si Si O O Si O O O O Si O O Hf O Hf O O O O O O O Hf Hf O Hf O O O O O O O O O O O Hf O Hf O O O Hf Hf O Hf O Hf O O O O Hf O O O O O Hf Hf Hf O Hf O Hf O O O O O Hf Hf O Hf Hf Hf O Hf O Hf O O O Y O Y P Y O O Y O O Y O O O O Y O P O O", "tags": "1001101011100111000101100011100111001000000110010111100010001011001111101211211111111112221221112222222121112221222121212221111122212112222111221111111111111111111111", "positions_angstrom": [[7.363, 10.121, 10.596], [8.084, 5.656, 6.487], [2.458, 1.23, 7.684], [0.052, 1.162, 11.908], [3.973, 5.829, 9.754], [4.621, 7.228, 5.392], [2.666, 3.214, 9.66], [8.967, 0.831, 7.072], [3.453, 9.733, 11.433], [5.423, 9.609, 13.04], [3.339, 4.462, 10.5], [7.81, 8.662, 6.689], [7.625, 8.585, 8.322], [8.014, 6.469, 10.559], [2.843, 8.21, 11.821], [6.569, 9.163, 9.45], [8.011, 5.58, 8.116], [2.859, 3.557, 5.654], [8.404, 7.239, 6.16], [9.901, 5.511, 13.874], [5.014, 1.647, 7.13], [8.842, 5.38, 15.145], [9.3, 4.345, 10.037], [6.356, 9.006, 6.057], [0.539, 3.223, 7.852], [4.599, 8.04, 7.856], [5.805, 2.712, 11.011], [9.144, 4.681, 12.675], [3.565, 0.565, 13.796], [5.016, 5.669, 5.806], [3.93, 6.607, 8.282], [5.763, 8.064, 10.251], [1.257, 7.405, 9.15], [2.377, 4.698, 11.716], [9.648, 1.973, 6.123], [4.716, 5.544, 7.384], [0.662, 0.587, 10.526], [10.43, 6.488, 8.84], [6.643, 5.344, 5.722], [5.637, 10.237, 8.645], [2.336, 6.854, 8.04], [2.965, 3.714, 7.266], [6.07, 1.26, 8.277], [7.184, 3.382, 11.527], [4.336, 0.185, 12.425], [10.417, 3.417, 6.333], [4.815, 8.59, 6.326], [8.538, 9.505, 11.535], [9.85, 0.458, 8.366], [9.57, 9.001, 10.417], [7.786, 8.562, 12.644], [1.172, 1.629, 12.887], [1.975, 7.49, 10.648], [3.967, 4.629, 5.059], [7.546, 1.38, 7.63], [0.984, 8.976, 8.931], [6.793, 9.202, 13.795], [3.644, 0.997, 6.541], [3.87, 9.921, 6.111], [9.304, 4.615, 6.102], [4.814, 4.002, 11.119], [1.226, 3.705, 5.351], [8.961, 5.834, 9.422], [8.794, 3.728, 11.436], [8.76, 9.914, 6.284], [3.258, 1.998, 5.295], [-0.02, 10.035, 9.511], [5.106, 1.472, 11.804], [5.964, 2.306, 9.481], [6.279, 7.938, 14.696], [9.584, -0.107, 12.516], [2.073, 2.758, 8.218], [8.851, 8.184, 15.898], [3.729, 9.284, 21.575], [7.5, 6.616, 15.733], [8.882, 5.45, 19.745], [1.977, 8.17, 21.861], [1.997, 7.438, 19.554], [3.838, 7.879, 17.67], [6.284, 5.453, 13.825], [4.168, 2.355, 17.436], [8.839, 8.011, 19.578], [5.616, 10.76, 19.325], [1.5, 2.273, 15.449], [3.814, 1.482, 19.268], [3.901, 6.568, 19.237], [7.219, 2.84, 17.712], [10.728, 10.757, 22.964], [8.976, 4.354, 23.39], [5.475, 4.354, 23.397], [4.924, 9.883, 15.955], [8.979, 1.549, 23.339], [1.979, 9.608, 23.387], [5.674, 5.39, 19.35], [10.734, 5.21, 18.016], [3.526, 4.976, 18.214], [10.726, 9.284, 21.574], [8.976, 9.606, 23.39], [5.476, 6.797, 23.34], [3.728, 5.504, 22.966], [10.724, 1.507, 21.379], [3.729, 10.754, 22.966], [1.974, 6.798, 23.332], [9.073, 2.707, 19.654], [1.973, 1.55, 23.336], [10.908, 1.156, 19.382], [10.548, 6.701, 19.232], [9.783, 2.676, 16.733], [7.227, 10.755, 22.966], [3.73, 4.035, 21.575], [8.975, 2.919, 21.864], [5.488, 7.951, 19.73], [7.223, 4.035, 21.576], [3.729, 1.508, 21.384], [5.478, 9.605, 23.393], [5.225, 4.01, 17.898], [7.222, 6.758, 21.384], [1.589, 10.152, 19.562], [7.224, 9.286, 21.574], [2.014, 2.452, 19.721], [10.727, 6.757, 21.379], [8.976, 8.17, 21.863], [7.226, 5.503, 22.968], [2.066, 8.981, 17.907], [5.421, 2.753, 19.707], [8.726, 9.072, 17.713], [7.714, 5.588, 17.541], [5.397, 9.394, 17.813], [1.98, 4.356, 23.389], [3.728, 6.758, 21.382], [5.48, 1.548, 23.342], [10.655, 8.261, 17.85], [8.978, 6.796, 23.334], [9.054, 4.181, 18.15], [7.207, 6.638, 19.288], [10.728, 4.032, 21.574], [5.477, 8.167, 21.865], [1.979, 2.919, 21.862], [10.728, 5.504, 22.963], [6.959, 7.971, 17.636], [7.329, 1.387, 19.139], [1.001, 0.947, 17.386], [5.476, 2.917, 21.866], [7.226, 1.509, 21.382], [2.067, 9.292, 15.861], [3.518, 10.425, 17.999], [6.022, 6.396, 11.463], [5.566, 4.972, 16.083], [3.87, 8.463, 14.525], [10.829, 1.672, 16.181], [0.095, 8.952, 14.299], [9.478, 2.3, 11.605], [10.051, 7.089, 13.58], [3.306, 0.919, 15.902], [9.115, 10.716, 19.009], [0.77, 4.806, 14.29], [2.139, 3.5, 13.462], [4.25, 3.911, 14.209], [1.998, 8.551, 13.199], [6.521, 3.063, 14.76], [7.268, 10.595, 17.386], [7.774, 1.59, 15.698], [7.45, -0.059, 14.468], [5.638, 4.313, 14.628], [9.961, 0.634, 15.442], [4.064, 7.327, 12.478]]}, "run_times": ["melt and quench of 2 cells with the learned potential PET-MAD, 64 runs (166 atoms): 2,109 to 5,119 s each on 4 vCPUs (AMD EPYC, Intel Xeon).", "r²SCAN relaxation, 128 runs (166 atoms): 110 to 1,414 s each on 16 vCPUs (AMD EPYC, Intel Xeon).", "HSE06 single point, 4 runs (166 atoms): 738 to 1,141 s each on 16 vCPUs (Intel Xeon)."]}